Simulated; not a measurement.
{"material": "amorphous Bi₁₃Al₈Te₇₉ oxide", "family": "optical oxide films and glasses", "design": {"base": "Te", "second": "Bi", "second_percent": 13, "third": "Al", "third_percent": 8, "fourth": null, "fourth_percent": 0}, "nominal_atomic_percent": {"Al": 2.76, "Bi": 4.49, "O": 65.46, "Te": 27.29}, "method": "The learned potential PET-MAD-S 1.6 cooled 6 melts of about 100 atoms (starting temperature 2800 to 3200 K) at 62 to 69 K/ps, with its pressure corrected to DFT's, to 45% of their starting temperature, and then to 300 K in a few ps. r²SCAN+rVV10 then relaxed each glass's atoms and volume at 0 K. Springs kept the hot anions from pairing. So fast a quench leaves more disorder than a real glass has, and the composition may really crystallise or unmix. VASP then calculated the cells in r²SCAN+rVV10 at one k-point, without spin. A learned potential proposes how the ions follow a strain or a field, and directions in which it slides are pinned. That can leave one cell's modulus a fifth too high. The moduli are Voigt's averages, an upper bound. Neighbours are counted within 1.32 times the cation's usual distance to its three nearest anions, and their means are over the cations. The mean bond length averages each kind of bond's median. The formation energy is from the elements' crystals and molecules, with no correction. The electrons' responses are plain r²SCAN's. The spectrum is of independent electrons on a finer mesh, with the empty bands raised by HSE06's shift. Tauc's line is fitted where α is 30,000 to 200,000 per cm, and no gap is given where it ends well below the cells' lowest transitions. The index is at 633 nm, from ε∞ in a finite field, with that spectrum's dispersion.", "check_against_measurements": {"summary": "Against measurements on dense films and bulk glasses of oxides and oxynitrides, this method's mean error, and its root-mean-square error in a change, were: density 1% low and 5% (45 cases); Young's modulus 18% low and 21% (29 cases); index 1% high and 3% (34 cases); dielectric constant κ 3% low and 37% (76 cases); Tauc gap 13% low and 23% (31 cases, and 1 with no value). Over amorphous materials of all sorts, they were 1% high and 2% for 50 bond lengths, and 1% high and 13% for 53 coordination numbers. No formation energy or thermal conductivity was compared.", "properties": {"density": {"bar": "met", "least_change_taken_as_resolved": "12%"}, "Young's modulus": {"bar": "missed, with an error in a change of 21% (23% among films), against a bar of 11% and 64% for predicting no change", "least_change_taken_as_resolved": "26%"}, "refractive index": {"bar": "missed, with an error in a change of 4.1% among films, against a bar of 3.5% and 19% for predicting no change", "least_change_taken_as_resolved": "7%"}, "dielectric constant κ": {"bar": "missed, with an error in a change of 37% (45% among films), against a bar of 15% and 90% for predicting no change", "least_change_taken_as_resolved": "57%"}, "Tauc gap": {"bar": "missed, with an error in a change of 23%, against a bar of 9% and 39% for predicting no change", "least_change_taken_as_resolved": "26%"}, "mean bond length": {"bar": "missed, with an error in a change of 2.7% among films, against a bar of 2% and 22% for predicting no change", "least_change_taken_as_resolved": "4%"}, "mean coordination number": {"bar": "missed, with an error in a change of 13% (15% among films), against a bar of 10% and 69% for predicting no change", "least_change_taken_as_resolved": "17%"}}}, "density_g_per_cm3": {"mean": 5.819, "standard_error": 0.039, "cells": 6}, "youngs_modulus_gpa": {"mean": 44.662, "standard_error": 2.072, "cells": 5}, "refractive_index": {"mean": 2.187, "standard_error": 0.015, "cells": 3}, "static_dielectric_constant": {"mean": 24.401, "standard_error": 0.525, "cells": 3}, "tauc_gap_ev": {"mean": 3.78, "standard_error": 0.017, "cells": 3}, "mean_coordination": {"mean": 4.274, "standard_error": 0.03, "cells": 6}, "mean_bond_length_angstrom": {"mean": 2.014, "standard_error": 0.003, "cells": 6}, "formation_energy_ev_per_atom": {"mean": -1.277, "standard_error": 0.009, "cells": 6}, "neighbours": {"Al": {"O": {"number": 4.706, "median_distance_angstrom": 1.822}}, "Bi": {"O": {"number": 6.185, "median_distance_angstrom": 2.35}}, "O": {"Al": {"number": 0.203, "median_distance_angstrom": 1.822}, "Bi": {"number": 0.424, "median_distance_angstrom": 2.35}, "Te": {"number": 1.629, "median_distance_angstrom": 1.95}}, "Te": {"O": {"number": 3.915, "median_distance_angstrom": 1.95}}}, "spectrum": {"note": "Near and below the gap it includes the defect states that so fast a quench leaves.", "photon_energy_ev": [2.8, 3.3, 3.8, 4.3, 4.8, 5.3, 5.8, 6.3, 6.8], "epsilon_2": [0.0, 0.0, 0.068, 0.899, 2.611, 4.179, 5.224, 5.814, 5.829]}, "notes_on_the_results": {"remarks": ["Cell 1 gave no response to a field. Its Born charges missed their sum rule by over 0.1 e an atom, as a stalled run's can, and it is left out.", "Cell 1 gave no elastic constants. They came out unstable, which this method's noise can cause.", "HSE06's highest filled and lowest empty levels at Γ, which may be a defect's, lie 3.59, 3.84, 3.96, 3.81 eV apart in the cells. It puts the six levels on each side of the gap 0.84 eV further apart, on average, than r²SCAN does.", "Tauc's line is fitted to the cells' mean r²SCAN spectrum of independent electrons, raised by that much, where α is 30,000 to 200,000 cm⁻¹. α first reaches 10,000 cm⁻¹ at 3.90 eV and 100,000 cm⁻¹ at 4.40 eV.", "The cells' own indices are 2.181, 2.214, 2.164, and those cells' mean density is 5.825 g/cm³."]}, "run_times": ["melt and quench on the learned potential PET-MAD-S 1.6 (with VASP's single points, to correct its pressure), 6 runs (99 to 101 atoms): 3,565 to 7,773 s each on 4 vCPUs (AMD EPYC, Intel Xeon).", "r²SCAN+rVV10 relaxation in VASP, 6 runs (99 to 101 atoms): 460 to 1,570 s each on 16 vCPUs (AMD EPYC).", "r²SCAN response to a field in VASP, 4 runs (99 to 101 atoms): 1,471 to 6,855 s each on 16 vCPUs (AMD EPYC).", "a step, with no result: 1,917 s on 16 vCPUs (Intel Xeon).", "r²SCAN+rVV10 elastic constants in VASP, with no result: 1,122 s on 16 vCPUs (AMD EPYC).", "HSE06 levels in VASP, 4 runs (99 to 101 atoms): 178 to 265 s each on 16 vCPUs (AMD EPYC, Intel Xeon).", "r²SCAN optical spectrum in VASP, 4 runs (99 to 101 atoms): 609 to 845 s each on 16 vCPUs (AMD EPYC).", "r²SCAN+rVV10 force constants in VASP, 3 runs (99 to 101 atoms): 538 to 656 s each on 16 vCPUs (AMD EPYC).", "r²SCAN+rVV10 elastic constants in VASP, 5 runs (99 to 101 atoms): 818 to 2,106 s each on 16 vCPUs (AMD EPYC, Intel Xeon)."]}